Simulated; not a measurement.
{"formula": "PbHgCl4", "space_group": "C2/c", "property": "orbital make-up of the electronic states", "method": {"name": "r²SCAN+rVV10, with Löwdin's projections of the states", "program": "our DFT code", "known_error": "In our tests on 61 crystals, our DFT code and VASP agreed within 0.05 eV on a centre and 1 point on a share nine times in ten, but another choice of orbitals often changes a share by 10 to 60% of itself, and typically moves a centre by 0.1 eV, or by 0.3 for an early metal's d and 0.7 for a metal's p."}, "notes": ["Our DFT code projects the states on free atoms' orbitals, made orthogonal by Löwdin's method, and our own script averages over energy, so counts and shares are approximate.", "A shell's centre is the mean energy of the middle 80% of its filled states, over all its element's atoms, and its marks are the means around their 10% and 90% points. Its count includes its share of the bonds, so a formally empty shell has one too.", "Energies are from the valence-band top, and states are counted down to −17 eV. A shell may have gaps between its marks, so its centre is a mean and needn't be a level. Weight in a distant band can pull a mark far out, and the centre too.", "The shares of the highest filled and the lowest empty state are means over any states that are degenerate with them. Those within 0.3 eV can differ, since a flatter band nearby can outweigh that state.", "These states are calculated without spin–orbit coupling, which would split Hg 5d and Pb 6p.", "The remaining notes are on the crystal's structure and ground state.", "Without spin–orbit coupling, the gap in r²SCAN+rVV10 of a halide of Tl or Pb is typically about 10% too narrow.", "With spin–orbit coupling a gap in r²SCAN+rVV10 is usually too narrow, so it needn't be nearer the real one than the gap without."], "caution": "Some of these results are doubtful; see the notes after them.", "values": {"filled_shells": {"Pb 6s": {"electrons_per_atom": 2.0, "centre_eV": -5.73, "lower_mark_eV": -7.3, "upper_mark_eV": -0.4}, "Pb 6p": {"electrons_per_atom": 1.2, "centre_eV": null, "lower_mark_eV": null, "upper_mark_eV": -1.5}, "Hg 5d": {"electrons_per_atom": 10.0, "centre_eV": -5.25, "lower_mark_eV": -5.7, "upper_mark_eV": -3.2}, "Cl 3p": {"electrons_per_atom": 5.5, "centre_eV": -1.6, "lower_mark_eV": -4.1, "upper_mark_eV": -0.5}}, "shares_within_0.3_eV_of_the_valence_band_top_percent": {"Cl 3p": 80, "Pb 6s": 14, "Hg 5d": 4, "Pb 6p": 1, "the rest": 1}, "shares_within_0.3_eV_of_the_conduction_band_bottom_percent": {"Cl 3p": 27, "Pb 6p": 13, "the rest": 59}, "shares_of_the_highest_filled_state_percent": {"Cl 3p": 80, "Pb 6s": 9, "Hg 5d": 9, "the rest": 1}, "shares_of_the_lowest_empty_state_percent": {"Cl 3p": 25, "Pb 6p": 13, "the rest": 62}}, "structure": {"cell": {"a": 9.288, "b": 14.302, "c": 6.691, "beta": 132.94}, "sites": [["Pb", "4e", 0, 0.1391, 0.25], ["Hg", "4e", 0, 0.5982, 0.25], ["Cl", "8f", 0.1672, 0.2869, 0.6555], ["Cl", "8f", 0.2309, 0.0364, 0.7875]], "relaxed_in": "r²SCAN+rVV10", "starting_structure": "a calculated one from the Alexandria database"}, "ground_state": {"method": "r²SCAN+rVV10", "program": "our DFT code", "energy_above_hull_meV_per_atom": 27, "magnetic_order": "none"}, "notes_on_the_results": {"notes": ["Part of Pb 6p lies far down, among the s bands, which pull its lower mark down to −14.2 eV, and can pull its centre too, which comes out at −4.52 eV, so neither is given as a value.", "The rest of the states lies in shells that aren't named, such as most elements' outer s, or in no orbital, as between the atoms. At the conduction-band bottom it is so large that the named shells are a poor description. Most metals' empty p shells aren't projected on, so their neighbours' counts and shares take in part of that weight.", "The remaining notes are on the crystal's structure and ground state.", "The crystal's strongest bonds, judged by their lengths, formed layers before its relaxation, and now form a three-dimensional network."]}, "run_times": {"this_property": ["Our DFT code, r²SCAN+rVV10 single point with density of states (12 atoms, 4×4×4 k-mesh, 9×9×9 k-mesh for the density of states): 28 s on 16 vCPUs (Intel Xeon)."]}}